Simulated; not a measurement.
{"formula": "La3AgSiS7", "space_group": "P6_3", "property": "point defect", "of": {"defect": "Al on Si's site"}, "method": {"name": "HSE06 supercell at one k-point, with the atoms held where r²SCAN left them after a search in PBEsol, and corrected for its size", "program": "VASP 6.6.1, with our DFT code for the band gap and the permittivities, and pydefect 0.10.1 for the correction"}, "notes": ["Charges from +1 to −1 were calculated, in a supercell of 48 atoms whose images lie 10.5 Å apart. There, at one mean-value k-point, away from Γ, VASP relaxed ten defect structures with PBEsol, and then, with r²SCAN, the best at each charge that the defect held. A relaxation stops, often at its first step in the second functional, once it is predicted to gain under 4 meV more in the first or 8 meV in the second, and that gain is counted. One that runs out of steps may have up to 50 meV left. The size correction (after Kumagai and Oba) uses a static permittivity of 14.9 to 15.6 by axis.", "This Al has no valence electron left to give once the defect's charge is −1, so at +1 the further holes are on the host's atoms. Only the nearest neighbours are listed, so longer bonds may be left out.", "The remaining notes are on the crystal's structure and ground state.", "r²SCAN puts Cu's and Ag's filled d levels too high, so such a compound's gap is typically 0.6 to 1.1 eV too narrow, and can close."], "caution": "Some of these results are doubtful; see the notes after them.", "structure": {"cell": {"a": 10.497, "c": 5.817}, "sites": [["Ag", "2a", 0, 0, 0], ["La", "6c", 0.121, 0.3596, 0.0363], ["Si", "2b", "1/3", "2/3", 0.6251], ["S", "2b", "1/3", "2/3", 0.2638], ["S", "6c", 0.0868, 0.2637, 0.5243], ["S", "6c", 0.1194, 0.5935, 0.7659]], "relaxed_in": "r²SCAN", "starting_structure": "a measured one from the Crystallography Open Database"}, "values": {"host_band_gap_eV": 2.8, "stable_charges": [1, -1], "transition_levels": [{"charges": "+1/-1", "above_valence_band_eV": 0.35, "below_conduction_band_eV": 2.45}]}, "ground_state": {"method": "r²SCAN", "program": "our DFT code", "energy_above_hull_meV_per_atom": 0, "magnetic_order": "none"}, "notes_on_the_results": {"notes": ["VASP then ran HSE06 on three of the defect's structures and on the perfect cell, with the atoms held. Those are the states that were stable in r²SCAN or might become so, and the hybrid hasn't tested any other charge. The valence-band top is the perfect cell's highest level, moved by r²SCAN's step from its k-point to the true top, and the gap of 2.8 eV is HSE06's by our DFT code.", "As the Fermi level rises through the gap, the defect's charge goes from +1 to −1. (+1/−1) lies 0.35 eV above the valence-band top and 2.45 eV below the conduction-band bottom. It takes more than one electron at once (negative U), and there the charge 0 lies 0.27 eV higher by a hydrogen-like estimate.", "Counting from the valence-band top, the study from r²SCAN's energies, in the same gap, has (+1/−1) at 0.25 eV.", "At a charge of −1, it has 4 S at 2.21 to 2.26 Å, where Si had 4 S at 2.10 to 2.14 Å. At a charge of +1, it has 4 S at 2.16 to 2.41 Å, where Si had 4 S at 2.10 to 2.14 Å, and lies 0.5 Å off the site, and one S atom has moved 1.2 Å off its site, and two S have formed a bond of 2.13 Å.", "Much of the conduction-band bottom lies on La, whose 4f levels r²SCAN misplaces, so the defect's levels are less sure than usual.", "HSE06 often makes so wide a gap too narrow, by a few tenths of an eV or, in the widest, by over 2 eV, so levels may lie further from one edge or both than is given, and one just inside the true gap may be missed."], "on_the_method": {"known_error": "Only two deep acceptors' levels were checked, which were 0.06 and 0.13 eV deeper than measured."}}, "run_times": {"this_property": ["Our DFT code, r²SCAN single point (24 atoms, 36 k-points): 22 s on 4 vCPUs (AMD EPYC).", "Our DFT code, HSE06 single point with band energies (24 atoms, 36 k-points, bands at 2 k-points): 3.0 min on 32 vCPUs (AMD EPYC).", "Our DFT code, r²SCAN single point with band energies (24 atoms, 45 k-points, bands at 4 k-points): 31 s on 4 vCPUs (AMD EPYC).", "Our DFT code, r²SCAN DFPT Γ-point phonons, permittivity and Born charges with their ground state (24 atoms, 45 k-points, further k-points of its own for the field's response): 2.6 min on 16 vCPUs (AMD EPYC).", "pydefect, finite-size charge corrections, 15 runs: 2 to 3 s each on 4 vCPUs, summing to 39 s.", "Its runs, timed or not, include those on the perfect crystal, and the semilocal search for the defect's structures."]}}